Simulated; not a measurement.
{"formula": "HoNiSb", "space_group": "F-43m", "property": "relaxed structure and ground state", "method": {"name": "revPBE", "program": "our DFT code", "in_general": "The crystal is relaxed with density functional theory in our DFT code, a plane-wave PAW code, using revPBE, a GGA functional, with spin. DFT starts from a learned potential's guess (PET-MAD or PET-OMat) where that lies near the starting structure, and from the starting structure too where the guess goes far. A few collinear magnetic orders are tried wherever a moment survives, and the relaxation keeps the starting symmetry unless such an order lowers it. All this is at 0 K, for perfectly ordered crystals, without zero-point energy, spin–orbit coupling, a Hubbard U or long-range dispersion forces.", "caveats": ["Holding 4f in the core can leave false steps in formation energy against La and Lu, which keep it in the valence. We haven't measured them in revPBE. A frozen 4f shell overstates the lanthanides' contraction. In our r²SCAN tests against measured cells, insulators' volumes were typically 2% too large with Pr or Nd and 1 to 2% too small with Dy to Tm, against 0.5% too large with Y, La or Lu.", "Our PAW files hold the 4f electrons of Ho in the core, as those of a trivalent ion, so its 4f moments and levels are left out unless a method treats that shell by name."]}, "notes": ["Ho is calculated as trivalent, with its 4f electrons held in the core, so their moment and levels are left out. Its PAW file is pslibrary's, regenerated by Quantum ESPRESSO 7.5's atomic code with an added f projector that was set by agreement with VASP.", "Holding 4f in the core can leave false steps in formation energy against La and Lu, which keep it in the valence. We haven't measured them in revPBE. A frozen 4f shell overstates the lanthanides' contraction. In our r²SCAN tests against measured cells, insulators' volumes were typically 2% too large with Pr or Nd and 1 to 2% too small with Dy to Tm, against 0.5% too large with Y, La or Lu."], "structure": {"cell": {"a": 6.377}, "sites": [["Ho", "4a", 0, 0, 0], ["Ni", "4c", 0.25, 0.25, 0.25], ["Sb", "4b", 0.5, 0.5, 0.5]], "relaxed_in": "revPBE", "starting_structure": "a measured one from the Crystallography Open Database", "before_relaxation": {"space_group": "F-43m", "cell": {"a": 6.29}, "sites": [["Ho", "4a", 0, 0, 0], ["Ni", "4c", 0.25, 0.25, 0.25], ["Sb", "4b", 0.5, 0.5, 0.5]]}}, "values": {"volume_Å3_per_atom": 21.61, "density_g_per_cm3": 8.85, "formation_energy_eV_per_atom": -0.882, "band_gap_eV": 0.29, "least_direct_gap_eV": 1.13, "magnetic_order_without_4f_moments": "none"}, "measured": ["Measured at an unlisted temperature: a = 6.290 Å (Proc. Rare Earth Res. Conf., 11th 2, 642, 1974; COD 1537832). The relaxed volume is 4.2% larger."], "notes_on_the_results": {"notes": ["Relaxed HoNiSb: space group F-43m, 3 atoms in the primitive cell, 21.61 Å³ per atom, 8.85 g/cm³", "Neighbours: Ho has 4 Ni at 2.76 Å and 6 Sb at 3.19 Å. Ni has 4 Ho at 2.76 Å and 4 Sb at 2.76 Å. Sb has 4 Ni at 2.76 Å and 6 Ho at 3.19 Å.", "Formation energy: −0.882 eV per atom, from hcp Ho (space group P6_3/mmc), ferromagnetic fcc Ni (space group Fm-3m) and rhombohedral Sb (space group R-3m).", "Magnetism: no moments survive from a start with parallel spins. Ho's 4f moment is left out, since its 4f electrons are held in the core.", "Band gap (revPBE): 0.29 eV, indirect, from Γ to X. The least direct gap is 1.13 eV, at a point near k = (0.13, 0.04, 0.01). Here k is in the reciprocal axes of the conventional cell."]}, "run_times": {"this_calculation": ["The learned potential PET-OMat, first guess at the structure, which DFT may not use (3 atoms): 7 s on 4 vCPUs (Intel Xeon).", "Our DFT code, revPBE single point, 4 runs (3 atoms): from 2 s (6×6×6 k-mesh, light settings) to 5 s (5×5×5 k-mesh, spin-polarised) on 4 vCPUs (Intel Xeon), summing to 14 s.", "Our DFT code, revPBE relaxation (3 atoms, 7×7×7 k-mesh, 5 steps): 12 s on 4 vCPUs (Intel Xeon).", "Our DFT code, revPBE single point with band energies, 3 runs (3 atoms, 7×7×7 k-mesh): from 3 s (bands at 12 k-points) to 6 s (bands at 72 k-points) on 4 vCPUs (Intel Xeon), summing to 12 s.", "Together these used 3.0 vCPU-minutes."]}}